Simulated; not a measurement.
{"formula": "La3MgPt2AuIn2", "space_group": "Amm2", "property": "optical response and colour of a metal", "method": {"name": "r²SCAN", "program": "dft", "known_error": "In our tests on 21 metals, its reflectance near 633 nm missed the measured one by 4 percentage points in the median, but by 19 to 28 in copper, TiN and AuAl₂, and in an earlier test by 38 in VN."}, "notes": ["The spectrum is that of independent particles, without local fields or spin–orbit coupling. The free electrons' damping isn't calculated, but taken as 0.1 eV. The transitions between bands are smeared by 0.1 eV, and their lifetimes, which would smooth peaks and dips, are left out.", "A reflectance is a flat surface's at normal incidence, and the colour is that of its mirror reflection in daylight. They and ε are means over polarisations. The film is free-standing and has that mean ε, and the sunlight is AM1.5G. The sphere is far smaller than the wavelength, and a value for a range is a mean over photon energy.", "r²SCAN misplaces the f levels of La, so the transitions from or to them are unreliable.", "The lowest plasmon is taken as the first energy at which ε₁ rises through zero with an ε₂ under 2, or under 5 if that zero is sharp. The strongest peak of energy loss can lie far higher. Over 8 eV ε₁ often grazes zero, so the plasmon can be many eV wide, and another zero could have counted. Its energy hasn't been tested against measurement."], "structure": {"cell": {"a": 4.179, "b": 13.49, "c": 7.759}, "sites": [["La", "2a", 0, 0, 0], ["La", "4d", 0, 0.211, 0.3762], ["Mg", "2b", 0.5, 0, 0.3372], ["Pt", "4e", 0.5, 0.1645, 0.0886], ["Au", "2a", 0, 0, 0.5656], ["In", "4e", 0.5, 0.1224, 0.708]], "relaxed_in": "r²SCAN", "starting_structure": "a calculated one from the Open Quantum Materials Database"}, "values": {"unscreened_plasma_energy_of_free_electrons_eV": 3.14, "least_unscreened_plasma_energy_over_polarisations_eV": 2.41, "polarisation_of_plasmon_and_onset": "along a", "lowest_plasmon_eV": 11.92, "interband_onset_eV": null, "reflectance_percent": {"450 nm": 47, "550 nm": 55, "633 nm": 55, "650 nm": 58}, "permittivity_at_633_nm": {"ε1": -2.9, "ε2": 17}, "interband_ε2": {"0.5 eV": 67, "0.75 eV": 33, "1 eV": 26, "1.25 eV": 30, "1.5 eV": 29, "2 eV": 17, "3 eV": 10, "5 eV": 7.6}, "plasmonic_quality_−ε1/ε2_at_633_nm": 0.17, "colour_CIELAB": {"L*": 78, "a*": -3, "b*": 6, "C*": 7}, "sunlight_absorbed_by_an_opaque_piece_percent": 42, "daylight_through_a_10_nm_film_percent": 26, "width_of_hyperbolic_range_eV": 0.0, "absorption_of_a_small_sphere_in_water_um2_per_um3": {"400 to 700 nm": 19, "700 to 1350 nm": 5.1}, "mean_interband_ε2_from_800_to_2500_nm": 33}, "ground_state": {"method": "r²SCAN", "program": "dft", "energy_above_hull_meV_per_atom": 0, "magnetic_order": "none"}, "notes_on_the_results": {"notes": ["The free electrons' plasma energy is 3.14 eV (4.2 along a, 2.5 along b and 2.4 along c). The plasmon is given for light polarised along a, where the crystal conducts best. That polarisation's ε₁ first rises through zero at 2.52 eV, but with an ε₂ of 9.1 that is too damped to count as a plasmon. The lowest zero that is sharp, or has little loss, is the plasmon at 11.92 eV.", "For light polarised along a, the ε₂ of the transitions between bands is already over 1 at 0.3 eV, the lowest energy that is looked at, so no onset is given. A clear window, in which it stays under 1 just above the plasmon, is looked for only where the plasmon lies under 5 eV.", "At 633 nm, depending on the polarisation, it reflects 54% along a, 58% along b and 54% along c, a contrast of 4 points.", "The absorption of a small sphere of it in water has no strong, clear peak between 0.5 and 5 eV, but rises to 68 μm² per μm³ by 5 eV. The sphere's plasmon needs ε₁ near −3.5 and a small ε₂.", "From 2.53 eV to 4.04 eV, ε₁ is negative for one polarisation and positive for another, and that is the widest of several such stretches. But to count as hyperbolic it has to be larger in size than ε₂ in both, and no such range is 0.05 eV wide. Within that stretch it comes nearest at 2.79 eV, where ε is 3.2 + 8.3i along a, −4.2 + 11i along b and −3.5 + 10i along c."]}, "run_times": {"this_property": ["r²SCAN single point with independent-particle optics (9 atoms, 288 k-points, 72-point k-mesh for the optics, 171 bands, k·p interpolation between the k-points): 2.2 min on 4 vCPUs (AMD EPYC)."]}}